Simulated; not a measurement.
{"formula": "Ba2ZrSnO6", "space_group": "Fm-3m", "property": "Seebeck coefficient against doping and temperature", "of": {"carriers": "electrons"}, "method": {"name": "Boltzmann equation at a constant relaxation time, on HSE06's bands with spin–orbit coupling", "program": "The DFT code and BoltzTraP2 26.3.1", "known_error": "In our only tests with gaps over 1 eV in r²SCAN, on three oxides and TiCoSb, whose gaps reach 2.2 eV, it fell short of all 14 measured coefficients, typically by a third. Our tests had bands that were fitted to HSE06's levels at fewer k-points."}, "notes": ["Each mass is that of one parabolic band with as many electrons and the same conductivity or Seebeck coefficient.", "While one sign of carrier conducts, the coefficient depends on how the relaxation time changes with energy, and not on its length. The second set of values has scattering in proportion to the density of states, which in doped crystals missed measurements by more, nearly always falling short, and sometimes had the wrong sign.", "Doping only moves the Fermi level in the static crystal's bands, which is crude at 10²¹ per cm³. Phonon drag and polarons are left out, and whether the crystal can be so doped or so heated isn't calculated.", "The remaining notes are on the crystal's structure and ground state.", "The gap in r²SCAN is typically 20 to 30% too narrow, by our tests."], "structure": {"cell": {"a": 8.332}, "sites": [["Ba", "8c", 0.25, 0.25, 0.25], ["Zr", "4a", 0, 0, 0], ["Sn", "4b", 0.5, 0.5, 0.5], ["O", "24e", 0.2514, 0, 0]], "relaxed_in": "r²SCAN", "starting_structure": "a calculated one from the Materials Project"}, "values": {"net_doping_per_cm3": [1e+18, 1e+19, 1e+20, 1e+21], "seebeck_coefficient_microvolt_per_K": {"300 K": [-485, -290, -118, -43], "600 K": [-581, -384, -198, -87], "900 K": [-654, -457, -267, -130]}, "seebeck_coefficient_with_scattering_by_density_of_states_microvolt_per_K": {"300 K": [-439, -245, -82, 37], "600 K": [-524, -327, -141, 15], "900 K": [-577, -379, -186, -18]}, "conductivity_over_relaxation_time_1e18_per_ohm_m_s": {"300 K": [0.061, 0.61, 5.9, 46], "600 K": [0.057, 0.57, 5.6, 41], "900 K": [0.049, 0.49, 4.7, 35]}, "fermi_level_above_the_conduction_band_bottom_eV": {"300 K": [-0.08, -0.02, 0.07, 0.31], "600 K": [-0.22, -0.1, 0.04, 0.28], "900 K": [-0.39, -0.21, -0.02, 0.23]}, "conductivity_mass_in_electron_masses": {"300 K": [0.46, 0.46, 0.48, 0.61], "600 K": [0.49, 0.49, 0.51, 0.68], "900 K": [0.57, 0.58, 0.6, 0.8]}, "seebeck_mass_in_electron_masses": {"300 K": [0.94, 0.94, 0.95, 1.4], "600 K": [0.99, 0.99, 1.0, 1.5], "900 K": [1.2, 1.2, 1.2, 1.7]}, "highest_power_factor_over_relaxation_time_1e10_W_per_m_K2_s": {"300 K": 8.6, "600 K": 31, "900 K": 59}, "doping_at_that_power_factor_per_cm3": {"300 K": 1e+21, "600 K": 1e+21, "900 K": 1e+21}, "seebeck_coefficient_at_that_power_factor_microvolt_per_K": {"300 K": -43, "600 K": -87, "900 K": -130}, "with_a_coefficient_of_at_least_100_microvolt_per_K": {"highest_power_factor_over_relaxation_time_1e10_W_per_m_K2_s": {"300 K": 8.2, "600 K": 28}, "doping_at_that_power_factor_per_cm3": {"300 K": 8e+19, "600 K": 6e+20}, "seebeck_coefficient_at_that_power_factor_microvolt_per_K": {"300 K": -132, "600 K": -101}}, "gap_of_these_bands_eV": 5.85}, "ground_state": {"method": "r²SCAN", "program": "dft", "energy_above_hull_meV_per_atom": 0, "magnetic_order": "none"}, "notes_on_the_results": {"notes": ["HSE06's levels were calculated at every k-point. A rough fit to them, from r²SCAN's bands, served only to choose the first of those k-points.", "The bands have a gap of 5.85 eV, against a gap of 4.79 eV in r²SCAN with spin–orbit coupling.", "Within 0.3 eV of their bottom, the conduction bands have minima at X (3 valleys) and at Γ (one valley, shared by 3 bands, 0.28 eV higher). Valleys with a barrier of under 15 meV between them count as one. Where two bands cross, the interpolation can make the crossing look like a valley.", "The sums count the calculated bands' states within 1.2 eV of the band edges, with BoltzTraP2's limit on the Fermi function's argument (fd._FD_XMAX) set to 60. For the second set, our script finds the mean squared velocity at each energy in bins of 0.005 meV, on up to eight randomly shifted k-meshes.", "BoltzTraP2 interpolated the bands from 75 k-points that symmetry leaves distinct, and misses further points near the edges by about 1 meV. As a check, the sums were repeated with those further points in the interpolation, with other random shifts. That changes the given tables of Seebeck coefficients and conductivities by 3% or less, with a coefficient's size taken as at least 86 μV/K and at most 500.", "The highest power factor is sought among the dopings of 10¹⁷ to 10²¹ per cm³ that give the coefficient the carriers' own sign, and leave the Fermi level within 0.5 eV of the gap. At 300, 600 and 900 K it is still rising at one of those limits. At 300 and 600 K its coefficient is under 100 μV/K in size, so the carriers' own conduction of heat would leave a poor thermoelectric."]}, "run_times": {"this_property": ["r²SCAN+SOC single point with band energies, 3 runs (10 atoms, 4×4×4 k-mesh): from 14 s (bands at 4 k-points) to 25 s (bands at 20 k-points) on 4 vCPUs (Intel Xeon), summing to 61 s.", "r²SCAN+SOC single point with band energies (10 atoms, 4×4×4 k-mesh, bands at 63 k-points): 12 s on 16 vCPUs (Intel Xeon).", "Gaussian-process model of a hybrid's correction to the bands, 3 runs: 1 to 2 s each on 4 vCPUs (AMD EPYC), summing to 4 s.", "HSE06+SOC single point with band energies, 2 runs (10 atoms, 3×3×3 k-mesh, light settings): 70 s (bands at 20 k-points) and 74 s (bands at 28 k-points) on 16 vCPUs (Intel Xeon).", "HSE06+SOC single point with band energies (10 atoms, 3×3×3 k-mesh, bands at 99 k-points, light settings): 10 min on 16 vCPUs (Intel Xeon).", "BoltzTraP2, band interpolation and Boltzmann transport, 2 runs (10 atoms, 15 bands): 86 s (75 irreducible k-points) and 87 s (99 irreducible k-points) on 4 vCPUs (Intel Xeon).", "BoltzTraP2, band interpolation and search for valleys (10 atoms, 15 bands, 75 irreducible k-points): 7 s on 4 vCPUs (Intel Xeon).", "Together these used 3.7 vCPU-hours."]}}